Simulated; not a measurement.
{"formula": "GeO2", "space_group": "P3_121", "property": "a dopant's or impurity's charge states, levels and formation energy", "of": {"defect": "interstitial Ag"}, "series": ["Guests between the atoms in GeO2 (P3_121)", "Ag between the atoms in different crystals"], "results": {"r²SCAN": {"method": {"name": "r²SCAN supercell at one k-point, searched from several starting structures in PBEsol, with more supplied afterwards, corrected for its size, and set against HSE06's band edges, with the energies of the states that are stable or nearly so from a larger supercell of 162 atoms", "program": "VASP 6.6.1 for the supercells and the alignment of the band edges, and our DFT code for the host's permittivities, gap in HSE06 and competing phases, with our own scripts for the search, the relaxations and the size correction", "known_error": "As it's run here, against 10 measured levels of interstitials (all in Si or Ge), this method was 0.08 eV off on average, or 7% of the gap (18% at worst), where guessing mid-gap is 27% off. Any that it didn't find in the gap (2) count as at its edge. That passed our mark. As it's run here, against 33 measured levels of 4d and 5d metals on a site (21 in Si or Ge), this method was 0.18 eV off on average, or 14% of the gap (35% at worst), and mostly too high, where guessing mid-gap is 26% off. Any that it didn't find in the gap (5) count as at its edge. That passed our mark. The tests of the method as it's run here weren't blind: the calculation, and our rules for which values count, were refined after results on those cases had been seen, though nothing was fitted to them. Formation energies were checked only for 8 interstitial 3d metals in Si, and were 0.43 eV (16%) from measured ones on average, and mostly too low.", "formation_energies": "They are VASP's, all lowered by 0.02 eV, which is our DFT code's difference from it on single points at a charge of +1, each with its own elements. That is because VASP's PAW files here are lighter. At a charge of 0 the shifted energy still lies about 0.15 eV below our DFT code's."}, "values": {"host_band_gap_in_HSE06_eV": 5.49, "stable_charges": [2, 1, 0], "further_charges_may_be_stable": true, "transition_levels": [{"charges": "+2/+1", "above_valence_band_eV": 1.22, "below_conduction_band_eV": 4.27}, {"charges": "+1/0", "above_valence_band_eV": null, "below_conduction_band_eV": null}], "formation_energy_with_fermi_level_at_valence_band_top_eV": {"+3": -3.02, "+2": -3.1, "+1": -1.88, "0": null}, "formation_energy_with_fermi_level_in_mid_gap_eV": 0.86, "growth_for_these_energies": {"favours_the_defect": "most", "chemical_potentials_from_elements_at_0_K_eV": {"Ag": 0.0}, "in_equilibrium_with": ["elemental Ag"]}, "unpaired_electrons": {"+2": 1, "+1": 0, "0": 1}, "capture_of_a_carrier": {"charge_before": 2, "captures": "electron", "zero_phonon_line_eV": 4.27, "relaxation_energy_eV": 0.91, "mean_phonon_energy_meV": 60, "huang_rhys_factor": null, "classical_barrier_to_nonradiative_capture_eV": 3.09, "emission_peak_if_radiative_eV": 3.35, "emission_width_at_300_K_eV": 0.61}}, "bader_charges": {"method": "Bader's partition of r²SCAN's density in our DFT code, on VASP's structures and spins, in units of e. They are usually much smaller than formal charges.", "by_the_cell's_charge": {"+2": {"guest": 1.07, "nearest_neighbours": [{"element": "O", "count": 2, "mean_charge": -1.18, "in_the_perfect_crystal": -1.27}]}, "+1": {"guest": 0.66, "nearest_neighbours": [{"element": "O", "count": 4, "mean_charge": -1.26, "in_the_perfect_crystal": -1.27}]}}}, "second_code": {"method": "Our DFT code repeated the stable states in r²SCAN as single points on VASP's structures and spins, with its own PAW files and its own energies of the elements. It then searched each for a lower electronic state, with the spin free and the atoms held. The structures, the band edges, any change in a larger supercell and any hydrogen-like estimate are taken from the first calculation, so those aren't checked. For a localised carrier only the closed shell at its structure was repeated, since its energy is taken from that.", "levels_above_valence_band": {"(+2/+1)": {"VASP_eV": 1.22, "dft_eV": 1.2, "difference_as_percent_of_the_gap": -0.3}}, "formation_energy_from_the_elements_in_mid_gap": {"VASP_eV": 0.89, "dft_eV": 0.86, "difference_as_percent": -2.6}, "search_by_charge": {"+2": "It found no state more than 0.05 eV lower.", "+1": "It found no state more than 0.05 eV lower."}}, "g0w0": {"method": "Our DFT code ran G₀W₀ from r²SCAN, without spin–orbit coupling, on the host's own cell, with a k-mesh of 3×3×3, and on the defect's closed shells, with the supercell's 72 sites and one k-point. A closed shell's quasiparticle gives the level with the atoms held, and our own code corrects that for the cell's size, taking its charge as a point. VASP's energy of the relaxation that follows is added where an electron leaves, and subtracted where one arrives. A level that takes several electrons at once is the mean of its steps. These levels weren't converged in the cell's size or checked against measurements, and a d or f level can depend strongly on the functional from which G₀W₀ starts.", "host's_gap_eV": 6.73, "levels": {"(+2/+1)": {"r²SCAN's_level_as_percent_of_HSE06's_gap": 22, "G₀W₀'s_level_above_its_valence_band_eV": 1.31, "as_percent_of_its_gap": 19, "steps": [{"from_charge": 1, "to_charge": 2, "G₀W₀'s_level_with_the_atoms_held_eV": 0.48, "r²SCAN's_relaxation_energy_eV": 0.85, "change_in_a_larger_supercell_eV": -0.02}]}}}}, "HSE06": {"method": {"name": "HSE06 supercell at one k-point, with the atoms relaxed from where r²SCAN left them after a search in PBEsol, and also from where the other hybrid did, and from the structures that were supplied afterwards, and corrected for its size, with r²SCAN's changes of energy in a larger supercell of 162 atoms", "program": "Our DFT code, after the semilocal runs in VASP 6.6.1, with our own scripts for the search, the relaxations and the size correction", "known_error": "As it's run here, against 9 measured levels of interstitials (all in Si or Ge), this method was 0.13 eV off on average, or 12% of the gap (28% at worst), where guessing mid-gap is 26% off. Any that it didn't find in the gap (2) count as at its edge. That missed our pass mark, since it lacked over a fifth of the levels. It gave no value for 1 more. As it's run here, against 33 measured levels of 4d and 5d metals on a site (21 in Si or Ge), this method was 0.12 eV off on average, or 10% of the gap (32% at worst), and mostly too high, where guessing mid-gap is 26% off. Any that it didn't find in the gap (6) count as at its edge. That passed our mark. The tests of the method as it's run here weren't blind: the calculation, and our rules for which values count, were refined after results on those cases had been seen, though nothing was fitted to them."}, "values": {"host_band_gap_eV": 5.59, "stable_charges": [2, 1, 0], "further_charges_may_be_stable": true, "transition_levels": [{"charges": "+2/+1", "above_valence_band_eV": 0.9, "below_conduction_band_eV": 4.69}, {"charges": "+1/0", "above_valence_band_eV": null, "below_conduction_band_eV": null}], "capture_of_a_carrier": {"charge_before": 2, "captures": "electron", "zero_phonon_line_eV": 4.69, "relaxation_energy_eV": 1.07, "mean_phonon_energy_meV": 63, "huang_rhys_factor": null, "classical_barrier_to_nonradiative_capture_eV": 3.06, "emission_peak_if_radiative_eV": 3.62, "emission_width_at_300_K_eV": 0.67}}}, "DD-RSH-CAM": {"method": {"name": "DD-RSH-CAM supercell at one k-point, with the atoms relaxed from where r²SCAN left them after a search in PBEsol, and also from where the other hybrid did, and from the structures that were supplied afterwards, and corrected for its size, with r²SCAN's changes of energy in a larger supercell of 162 atoms", "program": "Our DFT code, after the semilocal runs in VASP 6.6.1, with our own scripts for the search, the relaxations and the size correction", "known_error": "As it's run here, against 9 measured levels of interstitials (all in Si or Ge), this method was 0.23 eV off on average, or 20% of the gap (54% at worst), and mostly too high, where guessing mid-gap is 26% off. Any that it didn't find in the gap (2) count as at its edge. That missed our pass mark, since it lacked over a fifth of the levels. It gave no value for 1 more. As it's run here, against 31 measured levels of 4d and 5d metals on a site (21 in Si or Ge), this method was 0.17 eV off on average, or 13% of the gap (32% at worst), and mostly too high, where guessing mid-gap is 25% off. Any that it didn't find in the gap (6) count as at its edge. That passed our mark. It gave no value for 2 more. The tests of the method as it's run here weren't blind: the calculation, and our rules for which values count, were refined after results on those cases had been seen, though nothing was fitted to them."}, "values": {"host_band_gap_eV": 8.38, "stable_charges": [4, 3, 2, 1, 0], "further_charges_may_be_stable": true, "transition_levels": [{"charges": "+4/+3", "above_valence_band_eV": 0.68, "below_conduction_band_eV": 7.69}, {"charges": "+3/+2", "above_valence_band_eV": 1.01, "below_conduction_band_eV": 7.37}, {"charges": "+2/+1", "above_valence_band_eV": 2.26, "below_conduction_band_eV": 6.12}, {"charges": "+1/0", "above_valence_band_eV": 7.97, "below_conduction_band_eV": 0.41}], "capture_of_a_carrier": {"charge_before": 2, "captures": "electron", "zero_phonon_line_eV": 6.12, "relaxation_energy_eV": 1.26, "mean_phonon_energy_meV": 67, "huang_rhys_factor": null, "classical_barrier_to_nonradiative_capture_eV": 4.67, "emission_peak_if_radiative_eV": 4.86, "emission_width_at_300_K_eV": 0.74}}}}, "agreement": "The functionals r²SCAN, HSE06 and DD-RSH-CAM agree that this defect can turn positive (a donor level), but not on its charges: in r²SCAN and HSE06 it is stable at a charge of +2, +1 and 0; in DD-RSH-CAM at +4, +3, +2, +1 and 0. A level counts here however deep it is, and needn't dope the crystal. Further charges may be stable in each. The one level that can be compared is (+2/+1): r²SCAN, HSE06 and DD-RSH-CAM put it 22%, 16% and 27% of the way up their gaps, and differ by 11% of the gap. Levels that aren't settled in r²SCAN and HSE06 are left out of this comparison, and may differ more. These results aren't independent: they share the structures that were supplied, the hybrids otherwise start from r²SCAN's structures and spins, or from each other's, and try no other charge, and r²SCAN takes HSE06's band edges. At a charge of +4 their spins differ, with a net moment of 1 μB in r²SCAN, 1 μB in HSE06 and 3 μB in DD-RSH-CAM.", "formation_energy_from_the_elements_in_mid_gap": {"about": "The guest comes from its element at 0 K, and any atom that it replaces returns to its own, so no compound limits their chemical potentials. The Fermi level is in the middle of HSE06's gap, and each method has its own lowest charge there. The elements have r²SCAN's structures and magnetic orders in each method, but for weak moments and moves worth under 0.05 eV, and any change that r²SCAN found in a larger supercell is added in each, unless the notes on HSE06 say otherwise. Unless it's noted otherwise, the r²SCAN and rev-vdW-DF2 values are VASP's, shifted by our DFT code's difference from it on single points in r²SCAN. The HSE06 value comes from the same code and supercells as its levels, with no dispersion forces. The rev-vdW-DF2 value comes from single points in VASP on r²SCAN's structures and spins, at each charge within 0.5 eV of the lowest in r²SCAN. HSE06's and rev-vdW-DF2's formation energies haven't been checked against measurements.", "r²SCAN": {"program": "VASP, shifted towards our DFT code", "charge": 1, "energy_eV": 0.86}, "HSE06": {"program": "our DFT code", "charge": 1, "energy_eV": 1.05, "by_charge_with_fermi_level_at_valence_band_top_eV": {"+2": -2.64, "+1": -1.74}}, "rev-vdW-DF2": {"program": "VASP, shifted towards our DFT code", "charge": 1, "energy_eV": 0.85}, "agreement": {"on_the_sign": "they agree", "spread_eV": 0.2, "spread_as_percent_of_the_mean_size": 22}}, "explaining_quantities": {"about": "These are for the first supercell, and the charges that came out stable, except those whose energy is only an estimate. Each functional relaxes from the last one's structure, and stops once it's predicted to gain under 8 meV more (16 in r²SCAN, after its first step), so distances may be a few hundredths of an Å off its own minimum, or still the last one's. One k-point can split bonds that should be equal, by as much as 6% for a soft centre in a narrow gap, and so a splitting of that size doesn't show a real distortion. A guest's move off its site may be false too. Orbitals are Kohn–Sham ones at the supercell's one k-point, which misses the band edges, and count from that functional's own valence-band top with no correction for the cell's charge, so they aren't transition levels. The nearest atoms needn't all be bonded.", "host_band_edges_on_r²SCAN's_structure_with_the_mean_potentials_aligned": {"r²SCAN": {"valence_band_top_eV": 0.0, "conduction_band_bottom_eV": 4.24}, "HSE06": {"valence_band_top_eV": -0.88, "conduction_band_bottom_eV": 4.61}}, "host_static_permittivity_in_r²SCAN_principal_values": [5.9, 5.9, 6.0], "r²SCAN": {"moments_and_shares": "within VASP's atomic spheres", "by_charge": {"+2": {"nearest_atoms_Å": {"O": [2.07, 2.07, 2.54, 2.54]}, "largest_move_of_a_host_atom_Å": 0.33, "the_cell's_moment_μB": 1, "moment_on_the_guest_μB": 0.49, "highest_filled_orbital": {"eV": 0.09, "percent_on_the_guest": 27}, "lowest_empty_orbital": {"eV": 0.92, "percent_on_the_guest": 56}}, "+1": {"no_atom_moved_in_this_functional": true, "nearest_atoms_Å": {"O": [2.19, 2.19, 2.51, 2.51, 2.72, 2.73]}, "largest_move_of_a_host_atom_Å": 0.39, "the_cell's_moment_μB": 0, "highest_filled_orbital": {"eV": 1.23, "percent_on_the_guest": 70}, "lowest_empty_orbital": {"eV": 4.3, "percent_on_the_guest": 4}}, "0": {"is_settled": false, "nearest_atoms_Å": {"O": [2.21, 2.29, 2.45, 2.47, 2.59]}, "largest_move_of_a_host_atom_Å": 0.45, "percent_of_the_trapped_carrier_on_the_guest": 1}}}, "HSE06": {"moments_and_shares": "Hirshfeld's and Voronoi's, in our DFT code", "by_charge": {"+2": {"nearest_atoms_Å": {"O": [2.05, 2.05, 2.51, 2.51]}, "largest_move_of_a_host_atom_Å": 0.3, "the_cell's_moment_μB": 1, "moment_on_the_guest_μB": 0.56, "highest_filled_orbital": {"eV": -0.04, "percent_on_the_guest": 9}, "lowest_empty_orbital": {"eV": 2.15, "percent_on_the_guest": 56}}, "+1": {"nearest_atoms_Å": {"O": [2.2, 2.2, 2.54, 2.54, 2.69, 2.69]}, "largest_move_of_a_host_atom_Å": 0.37, "the_cell's_moment_μB": 0, "highest_filled_orbital": {"eV": 1.0, "percent_on_the_guest": 59}, "lowest_empty_orbital": {"eV": 5.84, "percent_on_the_guest": 4}}}}, "DD-RSH-CAM": {"moments_and_shares": "Hirshfeld's and Voronoi's, in our DFT code", "by_charge": {"+4": {"nearest_atoms_Å": {"O": [2.07, 2.09, 2.17, 2.26]}, "largest_move_of_a_host_atom_Å": 1.54, "the_cell's_moment_μB": 3, "moment_on_the_guest_μB": 0.66, "highest_filled_orbital": {"eV": 0.26, "percent_on_the_guest": 0}, "lowest_empty_orbital": {"eV": 5.61, "percent_on_the_guest": 52}}, "+3": {"nearest_atoms_Å": {"O": [2.12, 2.12, 2.18, 2.18, 2.51]}, "largest_move_of_a_host_atom_Å": 1.53, "the_cell's_moment_μB": 0, "moment_on_the_guest_μB": -0.65, "highest_filled_orbital": {"eV": 0.05, "percent_on_the_guest": 0}, "lowest_empty_orbital": {"eV": 5.32, "percent_on_the_guest": 66}}, "+2": {"nearest_atoms_Å": {"O": [2.03, 2.03, 2.47, 2.47]}, "largest_move_of_a_host_atom_Å": 0.29, "the_cell's_moment_μB": 1, "moment_on_the_guest_μB": 0.66, "highest_filled_orbital": {"eV": -0.07, "percent_on_the_guest": 0}, "lowest_empty_orbital": {"eV": 5.03, "percent_on_the_guest": 65}}, "+1": {"nearest_atoms_Å": {"O": [2.21, 2.21, 2.55, 2.55, 2.64, 2.64]}, "largest_move_of_a_host_atom_Å": 0.36, "the_cell's_moment_μB": 0, "highest_filled_orbital": {"eV": 0.87, "percent_on_the_guest": 54}, "lowest_empty_orbital": {"eV": 8.63, "percent_on_the_guest": 5}}, "0": {"nearest_atoms_Å": {"O": [2.22, 2.33, 2.34, 2.5, 2.65, 2.75]}, "largest_move_of_a_host_atom_Å": 0.45, "the_cell's_moment_μB": 1, "moment_on_the_guest_μB": 0.01, "highest_filled_orbital": {"eV": 5.51, "percent_on_the_guest": 1}, "lowest_empty_orbital": {"eV": 8.59, "percent_on_the_guest": 4}}}}}, "structure": {"host": {"relaxed_in": "r²SCAN", "relaxed_by": "our DFT code", "cell": {"a": 4.988, "c": 5.674}, "sites": [["Ge", "3a", 0.4511, 0, "1/3"], ["O", "6c", 0.093, 0.6968, 0.4232]], "starting_structure": "a measured one from the Crystallography Open Database"}, "defect_in_r²SCAN": {"supercell_vectors_Å": [[-4.988, -8.639, 0.0], [-9.975, 0.0, 0.0], [0.0, 0.0, -11.349]], "the_16_nearest_atoms_from_the_guest_by_charge_Å": {"+2": [["O", 1.78, 0.95, 0.44], ["O", -1.71, -1.07, -0.44], ["O", 0.83, 1.1, -2.14], ["O", -1.36, -0.17, 2.14], ["O", 0.67, -2.14, -1.42], ["O", 1.52, -1.65, 1.42], ["O", -0.85, 2.31, 1.33], ["O", -1.58, 1.89, -1.33], ["Ge", -2.71, -0.58, 1.02], ["Ge", 1.86, 2.06, -1.02], ["Ge", 2.78, -0.48, 1.02], ["Ge", -0.98, -2.65, -1.02], ["Ge", -0.8, 1.39, -2.86], ["Ge", -0.81, 1.39, 2.86], ["O", -1.37, -0.19, -3.37], ["O", 0.85, 1.09, 3.37]], "+1": [["O", -1.52, -1.5, -0.44], ["O", 2.06, 0.57, 0.45], ["O", -1.35, 1.59, -1.4], ["O", -0.7, 1.97, 1.4], ["O", 1.17, 0.84, -2.31], ["O", -1.32, -0.59, 2.32], ["Ge", -2.46, -0.99, 1.01], ["Ge", 2.09, 1.64, -1.01], ["O", 0.97, -2.56, -1.43], ["O", 1.73, -2.12, 1.43], ["Ge", -0.51, 1.05, -2.88], ["Ge", -0.66, 0.97, 2.88], ["Ge", 2.93, -0.9, 0.97], ["Ge", -0.68, -2.99, -0.97], ["O", -3.36, 0.41, 0.44], ["O", 1.33, 3.11, -0.44]], "0, not settled": [["O", -1.58, -1.52, -0.28], ["O", 2.06, 0.63, 0.76], ["O", -1.29, 1.65, -1.26], ["O", 1.31, 0.66, -1.99], ["O", -0.67, 1.97, 1.54], ["Ge", 2.16, 1.6, -0.77], ["O", -1.32, -0.57, 2.48], ["Ge", -2.47, -0.96, 1.17], ["O", 0.88, -2.56, -1.25], ["Ge", -0.39, 1.17, -2.83], ["O", 1.71, -2.09, 1.62], ["Ge", -0.77, -3.01, -0.82], ["Ge", -0.65, 0.98, 3.02], ["Ge", 2.91, -0.86, 1.21], ["O", -1.14, -0.46, -3.16], ["O", -3.33, 0.45, 0.59]]}}}, "notes": {"on all the methods": ["Charges from +5 to −1 were calculated, in a supercell of 72 atoms whose images lie 10.0 Å apart. There, at one mean-value k-point, away from Γ, VASP relaxed 121 defect structures with PBEsol, and then, with r²SCAN, the best at each charge that the defect held. A relaxation stops, often at its first step in the second functional, once it is predicted to gain under 4 meV more in the first or 8 meV in the second (16 after its first step), and that gain is counted. One that runs out of steps may have up to 50 meV left. The size correction (after Kumagai and Oba) uses a static permittivity of 5.9 to 6.0 by axis. Of the structures in PBEsol, 72 began from random places, at charges of +3, +2 and +1. An earlier best structure at each such charge was also relaxed further in PBEsol, towards a tolerance of 0.2 meV. Where PBEsol left other forms near the best there, the lowest few were relaxed in r²SCAN too. Last, eight in PBEsol began from the best structure of a nearby charge. That stage, with its finds carried to nearby charges, lowered the first supercell's own state by 0.29 eV at +3. Since the first supercell's size can decide between close structures, one more of them, at a charge of +1, was relaxed in r²SCAN in a larger one too. No clearly lower state came of that. After all that, one more structure was supplied, since other runs of ours suggested a lower state or a further stable charge. At 0 there was one from an earlier pass of this study, which the present one had replaced or dropped. That one was relaxed in r²SCAN in the first supercell and, if it was sound there, in the larger one, which decides. At 0 it gave the only state that the defect holds by itself in r²SCAN. No such find was supplied at other charges, whose changes in the larger supercell stay as they were. Its best at +5 was so far from stable in PBEsol that it was taken no further.", "But for what was supplied, only its likeliest places and some random ones were calculated, so a lower one may have been missed.", "A guest that takes a host atom's site, and leaves that atom between the others, can count as this defect too, but the search often misses such forms. The values aren't compared with those of the two as separate defects, which may cost less.", "Only the nearest neighbours are listed, so longer bonds may be left out.", "Every value leaves out spin–orbit coupling, which in r²SCAN hardly changes the host's gap.", "The host was relaxed with its symmetry kept. On a coarser k-mesh that both codes took, VASP's gap with the supercell's PAW files differs from our DFT code's in HSE06 by −0.032 eV (−0.6%), and in DD-RSH-CAM by −0.039 eV (−0.5%).", "DD-RSH-CAM's share of exact exchange comes from the electronic permittivity in r²SCAN, and wasn't made self-consistent. Fitted to the screening in the random-phase approximation on r²SCAN's bands, its inverse range is 1.37 Å⁻¹.", "The search can still miss a lower structure. In 91 settled defects of a random sample, twelve further random starting structures at each charge that they held lowered the least energy at some Fermi level by over 0.1 eV in 11, in r²SCAN's first supercell. The median of those falls was 0.4 eV (17% of the gap), and the largest 1.9 eV. Counting unstable charges too, 27 of 424 states fell by over 0.1 eV. This record's search had one more round than was tested there, and how often that still misses a structure wasn't measured.", "At a charge of +3, the search's last stage replaced its earlier state, for a gain of under 0.5 eV. That earlier state could still be the lower in a larger supercell or a hybrid.", "To scale any error here, 0.1 eV is 1.8% of this crystal's gap in HSE06. The tests and other runs of ours that the methods' notes cite mostly used earlier builds of the programs."], "on r²SCAN": ["Aligned by the mean electrostatic potential, HSE06's valence-band top lies 0.88 eV below r²SCAN's, and its conduction-band bottom 0.37 eV above r²SCAN's, whose gap is 4.24 eV with the supercell's settings. Unless it is said below, a deep level stays put while those edges move, so its depth changes by that edge's shift.", "With r²SCAN, VASP also relaxed the states that are stable or nearly so in a larger supercell, of 162 atoms whose images lie 14.3 Å apart, and corrected them likewise. That changed their energies by +0.13 eV at +3, −0.01 eV at +2, −0.03 eV at +1, −0.08 eV at 0 and +0.03 eV at 0 with the electron trapped. The results include those changes, while the structures and the relaxation that follows a capture are the first cell's. Any other charge takes the change of the nearest one that was repeated without a trapped carrier. Counting from the valence-band top, the first cell alone gave (+3/+2) at 0.07 eV; (+2/+1) at 1.23 eV; (+1/0) at 5.12 eV. Not all of that is settled.", "It isn't known whether the defect can turn negative.", "At a charge of +1, it has 4 O at 2.19 to 2.51 Å. At a charge of +2, with one unpaired electron and 50% of the atoms' spin on one Ag, it has 2 O at 2.07 Å. At a charge of 0 the defect has the localised electron. 32% of its orbital is on one Ge, with 32% in all on two O nearby. The Ge's 4 bonds to O, of 1.75 to 1.79 Å, lengthen by between 0.06 and 0.19 Å. At one O, the angle between its two bonds closes from 127° to 110°.", "At a charge of +3 it or the atoms near it can rearrange, but the best such structure that was found misses being stable by 0.07 eV where it comes nearest: it has 4 O at 1.96 to 2.11 Å, and one Ge atom has moved 1.5 Å away from it.", "At a charge of +2 the defect can capture an electron from the conduction-band bottom, which frees 4.27 eV. The atoms then move, by 5.6 amu^½ Å in mass-weighted distance, and give 0.91 eV to phonons, so the emission peaks at 3.35 eV. Of that relaxation, 0.29 eV is the correction for the cell's size, mostly for the ions' polarisation beyond it. The motion and its forces are only those within the cell. By the forces that set off that motion, the phonons' mean energy is 60 meV. That makes the band 0.55 eV wide at half its height in the cold, and 0.61 eV at 300 K. The two states' parabolas cross 3.1 eV up, which is the classical barrier to capture without light. Any error in HSE06's gap passes into these energies. Stiff modes rule the phonons' mean energy, and far softer ones the atoms' motion, so that Huang–Rhys factor can't be trusted. This isn't the light of a transition within Ag's own d or f shells, which wasn't calculated. In our tests of an earlier version of this method in GaN, emission peaks were 0.15 to 0.9 eV too low, or 4 to 26% of its gap.", "Where Ag has a partly filled d or f shell, its levels are less sure, since r²SCAN misplaces such a shell.", "At a charge of 0 the electron is loosely trapped. In our tests such ones came out up to 1.1 eV deeper than in HSE06, so that charge's energy and levels aren't settled.", "These numbers aren't settled, and are only for information. With the Fermi level at the valence-band top, the formation energy came out at −2.39 eV at a charge of +4 and 3.30 eV at 0. A localised carrier's energy is from an orbital of the distorted cell without it, and moves with its band edge from r²SCAN to HSE06. Counted from the valence-band top, the runs put the level (+1/0) at 5.18 eV.", "With the Fermi level less than 1.88 eV above the valence-band top its energy is below zero, so it would form until it had pushed the Fermi level back.", "The size correction reaches 3.1 eV in the first supercell, so the energy at a charge of +3 and +2 is less sure. HSE06 often makes so wide a gap too narrow, by a few tenths of an eV or, in the widest, by over 2 eV, so levels may lie further from one edge or both than is given, and one just inside the true gap may be missed. The edges' error also passes into the formation energies of charged states, and of those with a shallow or localised carrier.", "The chemical potentials rest on energies at 0 K in r²SCAN, by our DFT code, of the elements, the host and any competing phases, each relaxed within its symmetry and searched for lower magnetic states in small cells. Those phases were picked from lists of known and predicted crystals by earlier calculations and learned potentials' estimates, so one may have been missed. Unmeasured cells that seem to be only the host with a little of the guest weren't counted."], "on HSE06": ["Our DFT code then relaxed the perfect cell and eight of the defect's structures in HSE06, on the same lattice. The perfect cell's atoms moved by up to 0.06 Å, which gained 0.86 eV, and the defect's structures were given the same moves beforehand. The valence-band top and the gap of 5.58 eV are HSE06's by our DFT code for the crystal's own cell, whose atoms were relaxed likewise, but on a k-mesh and with its symmetry kept. That widened the gap by 0.10 eV.", "At each structure's end our DFT code searched for a lower electronic state, with the net spin free. The atoms were held in that search, so it can miss a state that is lower only once they have moved. For the states that count it found none more than 0.03 eV lower.", "At a charge of +4 the defect was also relaxed from the structure and spin that it has in DD-RSH-CAM, which gave no clearly lower state that it holds tightly. At a charge of +3 the defect was also relaxed from the structure and spin that it has in DD-RSH-CAM, which gave no clearly lower state that it holds tightly. Last, this hybrid relaxed the defect straight from each supplied structure. At 0 that came to no usable end.", "With r²SCAN, VASP also relaxed the states that are stable or nearly so in a larger supercell, of 162 atoms whose images lie 14.3 Å apart, and corrected them likewise. That changed their energies by +0.13 eV at +3, −0.01 eV at +2, −0.03 eV at +1 and +0.03 eV at 0. HSE06 wasn't run in that cell, and its energies at those charges are given the same changes. Any other charge takes the change of the nearest one that was repeated without a trapped carrier. Where its own electron is spread and not trapped, that state takes the change of the one without it. But the hybrid's state takes −0.08 eV at 0 instead, which is r²SCAN's change for another of its structures or spins.", "As the Fermi level rises through the gap, the defect's charge goes from +2 to +1, then 0. (+2/+1) lies 0.90 eV above the valence-band top and 4.69 eV below the conduction-band bottom. (+1/0) isn't settled: at a charge of 0, the study in r²SCAN, with self-interaction taken out, traps its electron, and the hybrid binds it less than that study does, and by under 0.6 eV if at all, starting from a structure from that study. It isn't known whether the defect can turn negative.", "Counting from the valence-band top, the study from r²SCAN's energies, in HSE06's gap of 5.49 eV on r²SCAN's structure, has (+2/+1) at 1.22 eV; (+1/0) at 5.18 eV. That study's energy at a charge of 0 isn't plain r²SCAN's, whose self-interaction tends to spread a carrier. The trapped electron's energy is taken from its orbital, as calculated in the same structure without that carrier. Not all of that study's levels are settled.", "At a charge of +1, it has 4 O at 2.20 to 2.54 Å. At a charge of +2, with one unpaired electron and 56% of the atoms' spin on one Ag, it has 2 O at 2.05 Å.", "At a charge of +3 it can rearrange, but the best such structure that was found misses being stable by 0.36 eV where it comes nearest: it has 4 O at 1.92 to 2.10 Å, and one Ge atom has moved 1.5 Å away from it.", "The defect's own relaxation in HSE06 gained 0.47 eV at +4, 0.19 eV at +3, 0.05 eV at +2 and 0.03 eV at +1. With self-interaction taken out, the study in r²SCAN traps an electron 0.31 eV from the conduction-band bottom, at a charge of 0. Methods can differ by half an eV or more on such a carrier, even on one structure.", "At a charge of +2 the defect can capture an electron from the conduction-band bottom, which frees 4.69 eV. The atoms then move, by 5.7 amu^½ Å in mass-weighted distance, and give 1.07 eV to phonons, so the emission peaks at 3.62 eV. Of that relaxation, 0.30 eV is the correction for the cell's size, mostly for the ions' polarisation beyond it. The motion and its forces are only those within the cell. By the forces that set off that motion, the phonons' mean energy is 63 meV. That makes the band 0.61 eV wide at half its height in the cold, and 0.67 eV at 300 K. The two states' parabolas cross 3.1 eV up, which is the classical barrier to capture without light. Any error in HSE06's gap passes into these energies. Stiff modes rule the phonons' mean energy, and far softer ones the atoms' motion, so that Huang–Rhys factor can't be trusted. This isn't the light of a transition within Ag's own d or f shells, which wasn't calculated. This hybrid's light, as it's calculated here, wasn't checked against measurement.", "Where Ag has a partly filled d or f shell, its levels are less sure, since its starting structures and spins come mostly from semilocal functionals, and a hybrid too can misplace such a shell.", "These further numbers aren't settled. A state at a charge of 0 isn't counted, since a carrier is bound less than in r²SCAN with its self-interaction taken out. If it is counted, then by HSE06's own states, at +4, +3, +2, +1 and 0, (+1/0) lies 0.22 eV inside the conduction band.", "No starting structure in the search itself put a second electron into the first one's distortion, so a state with two may lie lower than any here, which would deepen its level or add one.", "HSE06 often makes so wide a gap too narrow, by a few tenths of an eV or, in the widest, by over 2 eV, so levels may lie further from one edge or both than is given, and one just inside the true gap may be missed."], "on DD-RSH-CAM": ["Our DFT code then relaxed the perfect cell and seven of the defect's structures in DD-RSH-CAM, on the same lattice. The perfect cell's atoms moved by up to 0.12 Å, which gained 3.44 eV, and the defect's structures were given the same moves beforehand. The valence-band top and the gap of 8.38 eV are DD-RSH-CAM's by our DFT code for the crystal's own cell, whose atoms were relaxed likewise, but on a k-mesh and with its symmetry kept. That widened the gap by 0.43 eV. DD-RSH-CAM's share of exact exchange falls from 100% at short range to 34% at long range, which is the inverse of the crystal's electronic permittivity, and is half way between at 0.3 Å.", "At each structure's end our DFT code searched for a lower electronic state, with the net spin free. The atoms were held in that search, so it can miss a state that is lower only once they have moved. At a charge of +4 the state that counts is that search's, with three unpaired electrons, and lies 0.10 eV below the state with one unpaired electron from which the search began, which is part of its gain on relaxing. At a charge of +3 the state that counts is that search's, with opposed moments and no net spin, and lies 0.56 eV below the state with no net spin from which the search began, which is part of its gain on relaxing.", "At a charge of +3 the defect was also relaxed from the structure and spin that it has in HSE06, which gave no clearly lower state that it holds tightly. Last, this hybrid relaxed the defect straight from each supplied structure. At 0 that came to no usable end.", "With r²SCAN, VASP also relaxed the states that are stable or nearly so in a larger supercell, of 162 atoms whose images lie 14.3 Å apart, and corrected them likewise. That changed their energies by +0.13 eV at +3, −0.01 eV at +2, −0.03 eV at +1 and +0.03 eV at 0. DD-RSH-CAM wasn't run in that cell, and its energies at those charges are given the same changes. Any other charge takes the change of the nearest one that was repeated without a trapped carrier. Where its own electron is spread and not trapped, that state takes the change of the one without it. But the hybrid's state takes −0.08 eV at 0 instead, which is r²SCAN's change for another of its structures or spins.", "As the Fermi level rises through the gap, the defect's charge goes from +4 to +3, then +2, then +1, then 0. (+4/+3) lies 0.68 eV above the valence-band top and 7.69 eV below the conduction-band bottom. (+3/+2) lies 1.01 eV above the valence-band top and 7.37 eV below the conduction-band bottom. (+2/+1) lies 2.26 eV above the valence-band top and 6.12 eV below the conduction-band bottom. (+1/0) lies 7.97 eV above the valence-band top and 0.41 eV below the conduction-band bottom. No negative state was found to be stable in the gap (but no starting structure in the search itself put a second electron into the first one's distortion).", "Counting from the valence-band top, the study from r²SCAN's energies, in HSE06's gap of 5.5 eV, has (+2/+1) at 1.22 eV; (+1/0) at 5.18 eV. That puts (+2/+1) 4.27 eV and (+1/0) 0.31 eV below HSE06's conduction-band bottom. That study's energy at a charge of 0 isn't plain r²SCAN's, whose self-interaction tends to spread a carrier. The trapped electron's energy is taken from its orbital, as calculated in the same structure without that carrier. Not all of that study's levels are settled.", "At a charge of +1, it has 6 O at 2.21 to 2.64 Å. At a charge of +2, with one unpaired electron and 66% of the atoms' spin on one Ag, it has 4 O at 2.03 to 2.47 Å. At a charge of 0, with one unpaired electron and 75% of the atoms' spin on one Ge and two O, it has 5 O at 2.22 to 2.65 Å. At a charge of +3, it has 5 O at 2.12 to 2.51 Å, and one Ge atom has moved 1.5 Å away from it. At a charge of +4, with three unpaired electrons and 91% of the atoms' spin on two O and one Ag, it has 4 O at 2.07 to 2.26 Å, and 2 Ge atoms have moved 1.4 to 1.5 Å away from it.", "The defect's own relaxation in DD-RSH-CAM gained 1.88 eV at +4, 1.20 eV at +3, 0.20 eV at +2, 0.09 eV at +1 and 0.13 eV at 0. With self-interaction taken out, the study in r²SCAN traps an electron 0.31 eV from the conduction-band bottom, at a charge of 0. Methods can differ by half an eV or more on such a carrier, even on one structure.", "At a charge of +2 the defect can capture an electron from the conduction-band bottom, which frees 6.12 eV. The atoms then move, by 6.8 amu^½ Å in mass-weighted distance, and give 1.26 eV to phonons, so the emission peaks at 4.86 eV. Of that relaxation, 0.33 eV is the correction for the cell's size, mostly for the ions' polarisation beyond it. The motion and its forces are only those within the cell. By the forces that set off that motion, the phonons' mean energy is 67 meV. That makes the band 0.69 eV wide at half its height in the cold, and 0.74 eV at 300 K. The two states' parabolas cross 4.7 eV up, which is the classical barrier to capture without light. Any error in DD-RSH-CAM's gap passes into these energies. Stiff modes rule the phonons' mean energy, and far softer ones the atoms' motion, so that Huang–Rhys factor can't be trusted. This isn't the light of a transition within Ag's own d or f shells, which wasn't calculated. This hybrid's light, as it's calculated here, wasn't checked against measurement.", "Where Ag has a partly filled d or f shell, its levels are less sure, since its starting structures and spins come mostly from semilocal functionals, and a hybrid too can misplace such a shell.", "In the study in r²SCAN, the last hole at a charge of +4 and +3 is bound hardly more deeply, if at all, than one that traps itself in the perfect crystal, which gains 0.81 eV with its self-interaction avoided. So it may belong or pass to the host, and those charges may not be stable. In our tests on oxides of Zn, Cd or main-group metals, DD-RSH-CAM's gap was usually wider than the measured one, in nine of them by 0.7 eV on average. So this gap may be too wide, and levels may lie nearer one edge or both than is given.", "The search can miss holes that are trapped on separate anions, and the hybrid was given a further start for them only where its notes say so, on one choice of atoms. So a state with several holes may lie lower than any here, by some tenths of an eV or more, which would move or add levels on the valence band's side."]}, "run_times": ["HSE06 single point, with a search for lower states, in our DFT code, 2 runs (72 to 73 atoms): 204 to 205 s each on 8 vCPUs (AMD EPYC, Intel Xeon).", "HSE06 relaxation, with a search for lower states, in our DFT code, 9 runs (72 to 73 atoms): 194 to 4,675 s each on 8 vCPUs (AMD EPYC, Intel Xeon).", "HSE06 band edges of the host in our DFT code (9 atoms): 13 s on 16 vCPUs (AMD EPYC).", "HSE06 relaxation of the host's own cell in our DFT code (9 atoms): 27 s on 8 vCPUs (AMD EPYC).", "HSE06 band edges of the host in our DFT code (9 atoms): 71 s on 8 vCPUs (Intel Xeon).", "DD-RSH-CAM single point, with a search for lower states, in our DFT code, 2 runs (72 to 73 atoms): 363 to 452 s each on 8 vCPUs (AMD EPYC, Intel Xeon).", "DD-RSH-CAM relaxation, with a search for lower states, in our DFT code, 9 runs (72 to 73 atoms): 320 to 7,176 s each on 8 vCPUs (AMD EPYC, Intel Xeon).", "DD-RSH-CAM band edges of the host in our DFT code (9 atoms): 24 s on 16 vCPUs (AMD EPYC).", "DD-RSH-CAM relaxation of the host's own cell in our DFT code (9 atoms): 123 s on 8 vCPUs (Intel Xeon).", "DD-RSH-CAM band edges of the host in our DFT code (9 atoms): 52 s on 8 vCPUs (Intel Xeon).", "HSE06 single point of a reference in our DFT code (1 atoms): 16 s on 8 vCPUs (AMD EPYC).", "r²SCAN single point, with a search for lower states, in our DFT code, 4 runs (72 to 73 atoms): 39 to 78 s each on 8 vCPUs (AMD EPYC, Intel Xeon).", "r²SCAN single point of a reference in our DFT code (1 atoms): 4 s on 8 vCPUs (AMD EPYC).", "G₀W₀ of the host in our DFT code (9 atoms): 6 s on 16 vCPUs (AMD EPYC).", "G₀W₀ of a doped supercell in our DFT code (73 atoms): 53 s on 16 vCPUs (AMD EPYC)."]}